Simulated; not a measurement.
{"property": "how strain changes a point defect's energies", "host": "rock-salt TiC", "formula": "TiC", "defect": "W on a site of Ti", "symbol": "W_Ti", "method": "Plane-wave PAW DFT, in a supercell of 128 sites with 6×6×6 k-points, Methfessel–Paxton smearing of 0.2 eV and the defect's own symmetry, at 0 K and without vibrations, dispersion or spin–orbit coupling. It started on that site and was rattled and relaxed, and no other site was searched. PBEsol relaxed the atoms to 0.005 eV/Å without strain, and to 0.01 at each strain of the series. r²SCAN and RPBE each moved the atoms again, without strain. Each method has its own lattice and elastic constants, and its cutoff's middle is 390 eV in PBEsol, 450 eV in r²SCAN and 390 eV in RPBE. Each relaxed cell was searched for lower electronic states of that symmetry. A strained one starts from the unstrained structure and magnetic order, so another form may come lower under strain. Dipoles come from the stress less the perfect supercell's, averaged over the defect's own symmetry.", "known_error": "On about 4×4×4 k-points the main method (PBEsol, or RPBE in Fe, Co and Ni) missed 63 measured volumes of solutes and vacancies in elemental metals by just over 25% of their mean size on average, with every clear sign right, which narrowly fails a mark that was set beforehand. It was worst in iron and for both vacancies that were checked, whose contractions came out about twice the measured ones. No compound was checked. The series' departures from straight lines depend on the k-mesh, and are unsure.", "definitions": "Strain and stress are positive in tension. The conventional cell's a lies along x and its b in the plane of x and y, and tensors are listed as xx, yy, zz, yz, xz and xy. The elastic dipole is minus the formation energy's slope in the strain, with the atoms' chemical potentials fixed. The relaxation volume is that energy's slope in the pressure, where 1 Å³ is 6.24 meV/GPa. It's the crystal's change of volume at a fixed number of sites. An atom's listed neighbours are only its nearest, and may leave out bonds that are over about a tenth longer. Under biaxial strain the crystal is a film on the named plane with a free face, and under uniaxial stress a bar along the named direction with free sides, both by linear elasticity.", "notes": [], "host_crystal": {"space_group": "Fm-3m", "a_b_c_Å": {"PBEsol": [4.293, 4.293, 4.293], "r²SCAN": [4.327, 4.327, 4.327], "RPBE": [4.359, 4.359, 4.359]}, "volume_per_atom_Å3": {"PBEsol": 9.89, "r²SCAN": 10.13, "RPBE": 10.36}, "bulk_modulus_GPa": {"PBEsol": 268, "r²SCAN": 263, "RPBE": 238}, "elastic_constants_in_PBEsol_GPa": {"C11": 556, "C12": 124, "C44": 173}}, "structure_in_PBEsol": {"point_group_within_0.04_Å": "m-3m", "in_words": "One W has 6 C at 2.14 Å, and lies on a site of Ti, which in the perfect crystal has 6 neighbours at a mean 2.15 Å.", "nearest_atoms_Å": ["W 0.00 0.00 0.00", "C 2.14 0.00 0.00", "C 0.00 0.00 -2.14", "C 0.00 0.00 2.14", "C 0.00 -2.14 0.00", "C 0.00 2.14 0.00", "C -2.14 0.00 0.00"]}, "Bader_charges_and_volumes_in_PBEsol": "W +1.70 e and 11.3 Å³; the perfect host's C -1.66 e and 11.8 Å³; the perfect host's Ti +1.66 e and 8.0 Å³", "elastic_dipole_eV": {"PBEsol": [0.2, 0.2, 0.2, 0.0, 0.0, 0.0], "r²SCAN": [-0.4, -0.4, -0.4, 0.0, 0.0, 0.0], "RPBE": [-0.4, -0.4, -0.4, 0.0, 0.0, 0.0]}, "relaxation_volume_Å3": {"PBEsol": 0.1, "r²SCAN": -0.3, "RPBE": -0.3}, "slopes_of_the_formation_energy": {"meV_per_%_of_biaxial_strain": {"(0 0 1)": {"PBEsol": -2, "r²SCAN": 7, "RPBE": 6}}, "meV_per_%_of_strain_under_uniaxial_stress": {"[1 0 0]": {"PBEsol": -1, "r²SCAN": 3, "RPBE": 2}}}, "agreement_of_the_methods": "Each of the defect's volumes and slopes has 3 methods. All are close to zero in every method.", "series_in_PBEsol": {"hydrostatic_pressure": {"volume_change_%": [-1.5, 0.0, 1.5], "pressure_GPa": [4.15, 0.0, -3.89], "defect": {"change_in_formation_energy_meV": [4, 0, 0], "mean_distance_from_W_to_its_6_nearest_C_Å": [2.13, 2.139, 2.147]}}, "biaxial_strain_on_(0 0 1)": {"strain_%": [-2.0, -1.0, 0.0, 1.0, 2.0], "stress_GPa": [-14.02, -6.61, 0.0, 5.9, 11.16], "volume_change_per_unit_strain": 1.55, "defect": {"change_in_formation_energy_meV": [26, 8, 0, 3, 14], "mean_distance_from_W_to_its_6_nearest_C_Å": [2.121, 2.13, 2.139, 2.148, 2.156]}}, "uniaxial_stress_along_[1 0 0]": {"strain_%": [-1.0, 0.0, 1.0], "stress_GPa": [-5.38, 0.0, 4.84], "volume_change_per_unit_strain": 0.64, "defect": {"change_in_formation_energy_meV": [4, 0, 1], "mean_distance_from_W_to_its_6_nearest_C_Å": [2.135, 2.139, 2.142]}}}, "run_times": ["PBEsol relaxation, in the DFT code (128 atoms): 27 s on 32 vCPUs (Intel Xeon).", "PBEsol relaxation and search for lower states of the perfect supercell, in the DFT code (128 atoms): 54 s on 32 vCPUs (AMD EPYC).", "PBEsol relaxation and search for lower states, in the DFT code (128 atoms): 169 s on 32 vCPUs (AMD EPYC).", "PBEsol relaxations and searches for lower states under strain of the perfect supercell, in the DFT code, 3 runs (128 atoms): 163 to 793 s each on 32 vCPUs (AMD EPYC).", "PBEsol relaxations and searches for lower states under strain, in the DFT code, 3 runs (128 atoms): 688 to 1,036 s each on 32 vCPUs (AMD EPYC, AMD EPYC 9755, Intel Xeon).", "r²SCAN relaxation and search for lower states of the perfect supercell, in the DFT code (128 atoms): 128 s on 32 vCPUs (AMD EPYC).", "r²SCAN relaxation and search for lower states, in the DFT code (128 atoms): 273 s on 32 vCPUs (AMD EPYC).", "RPBE relaxation and search for lower states of the perfect supercell, in the DFT code (128 atoms): 79 s on 32 vCPUs (AMD EPYC).", "RPBE relaxation and search for lower states, in the DFT code (128 atoms): 183 s on 32 vCPUs (AMD EPYC)."]}